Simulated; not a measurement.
{"formula": "Ca2HfTiO6", "space_group": "P2_1/c", "property": "infrared spectrum", "method": {"name": "r²SCAN, from the harmonic vibrations at Γ and the Born charges", "program": "dft", "known_error": "In our tests of r²SCAN on 200 measured infrared and Raman lines of 41 crystals, half of the frequencies were within 1.6% and nine in ten within 7%, soft ones worst, but no intensity was compared with a measurement."}, "notes": ["By symmetry, the optical modes are 12Ag + 12Bg, seen in Raman spectra alone; and 17Au + 16Bu, seen in infrared spectra alone.", "Only a few kinds of bond are examined in naming a mode's motion, so it may also stretch others.", "The lines are at their harmonic, transverse frequencies. Stability away from Γ wasn't calculated. Intensities are areas, averaged over directions and for a mole of the formula as it's written. A relative one has the largest as 100, and is null where symmetry forbids the line. Brackets give the direction of the field that is absorbed. Only the main shares of the kinetic energy are given.", "The values leave out spin–orbit coupling.", "The remaining notes are on the crystal's structure and ground state.", "In a wide-gap oxide of Ti, V, Nb, Ta, Mo or W, the gap in r²SCAN is typically 0 to 15% below the measured edge of absorption, by our tests."], "caution": "Some of these results are doubtful; see the notes after them.", "structure": {"cell": {"a": 5.458, "b": 5.6, "c": 9.501, "beta": 124.85}, "sites": [["Ca", "4e", 0.2618, 0.0479, 0.7501], ["Hf", "2a", 0, 0, 0], ["Ti", "2d", 0.5, 0, 0.5], ["O", "4e", 0.1656, 0.0288, 0.2572], ["O", "4e", 0.2587, 0.6991, 0.0477], ["O", "4e", 0.3524, 0.2117, 0.0489]], "relaxed_in": "r²SCAN", "starting_structure": "a calculated one from the Alexandria database"}, "values": {"infrared_active_lines": 33, "strongest_line_cm-1": 179, "its_intensity_km_per_mol": 1474, "total_intensity_km_per_mol": 14652, "highest_polar_longitudinal_frequency_cm-1": 744, "lines": [{"frequency_cm-1": 94, "symmetry": "Au (∥ b)", "relative_intensity": 3, "raman_active": false, "kinetic_energy": "Hf 71%"}, {"frequency_cm-1": 100, "symmetry": "Bu (⊥ b)", "relative_intensity": 11, "raman_active": false, "kinetic_energy": "Hf 74%"}, {"frequency_cm-1": 120, "symmetry": "Au (∥ b)", "relative_intensity": 0, "raman_active": false, "kinetic_energy": "Hf 83%, Ti 16%"}, {"frequency_cm-1": 139, "symmetry": "Bu (⊥ b)", "relative_intensity": 28, "raman_active": false, "kinetic_energy": "Ca 47%, O 24%, Ti 19%"}, {"frequency_cm-1": 142, "symmetry": "Au (∥ b)", "relative_intensity": 17, "raman_active": false, "kinetic_energy": "Ca 48%, Ti 27%, O 19%"}, {"frequency_cm-1": 148, "symmetry": "Bu (⊥ b)", "relative_intensity": 68, "raman_active": false, "kinetic_energy": "O 47%, Ca 33%"}, {"frequency_cm-1": 151, "symmetry": "Ag", "relative_intensity": null, "raman_active": true, "kinetic_energy": "O 76%, Ca 24%"}, {"frequency_cm-1": 161, "symmetry": "Au (∥ b)", "relative_intensity": 10, "raman_active": false, "kinetic_energy": "Ca 69%"}, {"frequency_cm-1": 176, "symmetry": "Ag", "relative_intensity": null, "raman_active": true, "kinetic_energy": "Ca 92%"}, {"frequency_cm-1": 179, "symmetry": "Bu (⊥ b)", "relative_intensity": 100, "raman_active": false, "kinetic_energy": "Hf 37%, O 35%, Ca 18%"}, {"frequency_cm-1": 184, "symmetry": "Au (∥ b)", "relative_intensity": 86, "raman_active": false, "kinetic_energy": "O 34%, Hf 30%, Ca 27%"}, {"frequency_cm-1": 185, "symmetry": "Bu (⊥ b)", "relative_intensity": 80, "raman_active": false, "kinetic_energy": "Hf 33%, Ca 30%, O 26%"}, {"frequency_cm-1": 188, "symmetry": "Bg", "relative_intensity": null, "raman_active": true, "kinetic_energy": "Ca 75%, O 25%"}, {"frequency_cm-1": 190, "symmetry": "Ag", "relative_intensity": null, "raman_active": true, "kinetic_energy": "Ca 89%"}, {"frequency_cm-1": 197, "symmetry": "Bg", "relative_intensity": null, "raman_active": true, "kinetic_energy": "O 77%, Ca 23%"}, {"frequency_cm-1": 200, "symmetry": "Au (∥ b)", "relative_intensity": 24, "raman_active": false, "kinetic_energy": "O 60%, Ca 24%"}, {"frequency_cm-1": 202, "symmetry": "Bu (⊥ b)", "relative_intensity": 60, "raman_active": false, "kinetic_energy": "O 50%, Ca 38%"}, {"frequency_cm-1": 208, "symmetry": "Bg", "relative_intensity": null, "raman_active": true, "kinetic_energy": "O 80%, Ca 20%"}, {"frequency_cm-1": 213, "symmetry": "Au (∥ b)", "relative_intensity": 15, "raman_active": false, "kinetic_energy": "O 49%, Ca 36%"}, {"frequency_cm-1": 231, "symmetry": "Bg", "relative_intensity": null, "raman_active": true, "kinetic_energy": "Ca 79%, O 21%"}, {"frequency_cm-1": 233, "symmetry": "Bg", "relative_intensity": null, "raman_active": true, "kinetic_energy": "Ca 81%, O 19%"}, {"frequency_cm-1": 246, "symmetry": "Au (∥ b)", "relative_intensity": 46, "raman_active": false, "kinetic_energy": "O 65%, Ca 16%"}, {"frequency_cm-1": 258, "symmetry": "Ag", "relative_intensity": null, "raman_active": true, "kinetic_energy": "Ca 76%, O 24%"}, {"frequency_cm-1": 271, "symmetry": "Bu (⊥ b)", "relative_intensity": 18, "raman_active": false, "kinetic_energy": "O 58%, Ca 29%"}, {"frequency_cm-1": 281, "symmetry": "Bu (⊥ b)", "relative_intensity": 22, "raman_active": false, "kinetic_energy": "O 67%, Ca 20%"}, {"frequency_cm-1": 282, "symmetry": "Au (∥ b)", "relative_intensity": 0, "raman_active": false, "kinetic_energy": "O 75%, Ti 19%"}, {"frequency_cm-1": 287, "symmetry": "Au (∥ b)", "relative_intensity": 46, "raman_active": false, "kinetic_energy": "O 73%, Ti 24%"}, {"frequency_cm-1": 296, "symmetry": "Ag", "relative_intensity": null, "raman_active": true, "kinetic_energy": "O 96%"}, {"frequency_cm-1": 309, "symmetry": "Bu (⊥ b)", "relative_intensity": 29, "raman_active": false, "kinetic_energy": "O 57%, Ti 24%, Ca 16%"}, {"frequency_cm-1": 325, "symmetry": "Ag", "relative_intensity": null, "raman_active": true, "kinetic_energy": "O 90%"}, {"frequency_cm-1": 328, "symmetry": "Au (∥ b)", "relative_intensity": 11, "raman_active": false, "kinetic_energy": "O 45%, Ca 27%, Ti 22%"}, {"frequency_cm-1": 348, "symmetry": "Bu (⊥ b)", "relative_intensity": 62, "raman_active": false, "kinetic_energy": "Ti 66%, O 19%", "motion": "stretches Ti–O"}, {"frequency_cm-1": 351, "symmetry": "Au (∥ b)", "relative_intensity": 23, "raman_active": false, "kinetic_energy": "Ti 58%, O 23%", "motion": "stretches Ti–O"}, {"frequency_cm-1": 354, "symmetry": "Bg", "relative_intensity": null, "raman_active": true, "kinetic_energy": "O 87%"}, {"frequency_cm-1": 358, "symmetry": "Bu (⊥ b)", "relative_intensity": 66, "raman_active": false, "kinetic_energy": "Ti 47%, O 38%"}, {"frequency_cm-1": 358, "symmetry": "Ag", "relative_intensity": null, "raman_active": true, "kinetic_energy": "O 96%"}, {"frequency_cm-1": 368, "symmetry": "Bg", "relative_intensity": null, "raman_active": true, "kinetic_energy": "O 95%"}, {"frequency_cm-1": 374, "symmetry": "Bu (⊥ b)", "relative_intensity": 2, "raman_active": false, "kinetic_energy": "O 80%, Ti 15%"}, {"frequency_cm-1": 434, "symmetry": "Au (∥ b)", "relative_intensity": 2, "raman_active": false, "kinetic_energy": "O 49%, Ti 34%"}, {"frequency_cm-1": 435, "symmetry": "Bu (⊥ b)", "relative_intensity": 3, "raman_active": false, "kinetic_energy": "O 45%, Ti 35%"}, {"frequency_cm-1": 446, "symmetry": "Bg", "relative_intensity": null, "raman_active": true, "kinetic_energy": "O 99%"}, {"frequency_cm-1": 450, "symmetry": "Ag", "relative_intensity": null, "raman_active": true, "kinetic_energy": "O 100%"}, {"frequency_cm-1": 455, "symmetry": "Ag", "relative_intensity": null, "raman_active": true, "kinetic_energy": "O 100%"}, {"frequency_cm-1": 467, "symmetry": "Au (∥ b)", "relative_intensity": 0, "raman_active": false, "kinetic_energy": "O 99%", "motion": "stretches Hf–O and Ti–O"}, {"frequency_cm-1": 484, "symmetry": "Bg", "relative_intensity": null, "raman_active": true, "kinetic_energy": "O 100%"}, {"frequency_cm-1": 486, "symmetry": "Bu (⊥ b)", "relative_intensity": 0, "raman_active": false, "kinetic_energy": "O 97%", "motion": "stretches Hf–O"}, {"frequency_cm-1": 508, "symmetry": "Au (∥ b)", "relative_intensity": 19, "raman_active": false, "kinetic_energy": "O 94%", "motion": "stretches Hf–O and Ti–O"}, {"frequency_cm-1": 515, "symmetry": "Au (∥ b)", "relative_intensity": 39, "raman_active": false, "kinetic_energy": "O 97%", "motion": "stretches Hf–O"}, {"frequency_cm-1": 517, "symmetry": "Au (∥ b)", "relative_intensity": 0, "raman_active": false, "kinetic_energy": "O 68%, Ti 25%"}, {"frequency_cm-1": 520, "symmetry": "Bu (⊥ b)", "relative_intensity": 60, "raman_active": false, "kinetic_energy": "O 99%", "motion": "stretches Hf–O and Ti–O"}, {"frequency_cm-1": 535, "symmetry": "Bu (⊥ b)", "relative_intensity": 45, "raman_active": false, "kinetic_energy": "O 98%", "motion": "stretches Hf–O"}, {"frequency_cm-1": 546, "symmetry": "Bg", "relative_intensity": null, "raman_active": true, "kinetic_energy": "O 100%", "motion": "stretches Hf–O and Ti–O"}, {"frequency_cm-1": 548, "symmetry": "Ag", "relative_intensity": null, "raman_active": true, "kinetic_energy": "O 100%", "motion": "stretches Hf–O and Ti–O"}, {"frequency_cm-1": 556, "symmetry": "Ag", "relative_intensity": null, "raman_active": true, "kinetic_energy": "O 100%", "motion": "stretches Hf–O and Ti–O"}, {"frequency_cm-1": 741, "symmetry": "Bg", "relative_intensity": null, "raman_active": true, "kinetic_energy": "O 98%", "motion": "stretches Hf–O and Ti–O"}, {"frequency_cm-1": 774, "symmetry": "Bg", "relative_intensity": null, "raman_active": true, "kinetic_energy": "O 100%", "motion": "stretches Hf–O and Ti–O"}, {"frequency_cm-1": 802, "symmetry": "Ag", "relative_intensity": null, "raman_active": true, "kinetic_energy": "O 100%", "motion": "stretches Hf–O and Ti–O"}]}, "ground_state": {"method": "r²SCAN", "program": "dft", "energy_above_hull_meV_per_atom": 12, "magnetic_order": "none"}, "notes_on_the_results": {"notes": ["The second strongest line, at 184 cm⁻¹, is 86% as strong as the strongest, so a small error could make them change places.", "The Born charges, as means over directions and each element's atoms, are 2.42 for Ca, 6.04 for Hf, 6.17 for Ti and −2.84 for O. A line's dipole needn't follow from the mean Born charges, since their principal values run from −4.76 to −1.77 for O."]}, "run_times": {"this_property": ["r²SCAN DFPT Γ-point phonons, permittivity and Born charges with their ground state (20 atoms, 36 k-points, further k-points of its own for the field's response): 70 s on 16 vCPUs (Intel Xeon)."]}}